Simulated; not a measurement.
{"material": "amorphous SiO₂/largely crystalline HfO₂ with an oxide layer of Tm, at 3.6×10¹⁴ cations/cm²", "family": "thinner and thicker dipole layers between amorphous silica and largely crystalline hafnia", "design": {"dopant": "Tm", "codopant": null, "share": 50, "cations": 4}, "added_cations_1e14_per_cm2": {"Tm": 3.63}, "method": "Learned potentials made this structure. NEP89 quenched the two films, and PET-MAD relaxed them, and then, with every mass set to 25 u, melted the middle of the stack at 5000 K, held it at 3200 K for 4.5 ps, cooled it to 1400 K in 9 ps and then to 100 K, and relaxed it. r²SCAN in our DFT code at 500 eV (PAW, Γ point, dipole correction) then relaxed it for up to 12 steps, towards 0.12 eV/Å. Atoms tagged 0 stayed where the potentials put them, and those tagged 2 moved as one body. The undoped stacks' and crystalline oxides' values were calculated beforehand in our DFT code, with the same PAW files. A threshold shift is the vacuum step of a blank, which is the same stack with a layer of HfO₂, less this stack's. The learned potential is poor for open 4f shells, so it melted Lu in place of Tm, and only the DFT relaxation tells the two apart. There Tm is trivalent, with its 4f electrons held in the core, so their levels are left out of the gap. The blank's layer has as many cations as this one. What HSE06 adds to the blank is taken from a blank with eight. No cell was tested for whether bonds still join the silica to the hafnia.", "check_against_measurements": "At this dose the method failed its check. With La, Al and Y, mean shifts from the blank were 0.165 V off, where predicting no shift gives 0.166, though the three came out in the measured order. From the stack with no layer, which wasn't the check's zero, they were 0.05 V off. The measured values were interpolated or scaled from other doses, and the other elements and quantities are unchecked at this one. No measured shift was compared for Tm.", "limits": "There is no silicon channel, gate metal or fixed charge, and the layer was put at the interface by hand. The potentials have no explicit long-range electrostatics. PET-MAD's energies favour large dipoles more than r²SCAN's do, so it probably exaggerates differences between layers. The slab's free faces can set its gap. The melt's height is fixed by an assumed volume for each oxide, which the added thickness mostly repeats.", "note": "This is one small glass. Its step scatters from glass to glass by 0.6 to 1.2 V, depending on the layer, so only the mean of many is a prediction. A state's shares are as our DFT code divides it among the atoms, and another division would give other shares.", "caution": "Some of these results are doubtful; see the notes after them.", "zero_of_the_shifts": "The blank only adds HfO₂ to HfO₂, which should shift nothing, yet its vacuum step lies 0.21 ± 0.05 V from that of the stack with no layer, for an unknown cause. So the zero of these shifts is unsure by about that much, and those from the blank were mostly more negative than the measured ones. This layer's mean shift is negative from the blank and positive from the stack with no layer, so the calculation doesn't show which way it moves a threshold.", "threshold_shift_of_all_cells_V": {"mean": -0.012, "standard_error": 0.068, "cells": 128, "mean_from_the_stack_with_no_layer": 0.201}, "r2SCAN": {"vacuum_step_hafnia_less_silica_eV": -0.625, "slab_gap_eV": 4.533, "highest_filled_state_shares": {"O": 0.95, "Si": 0.0, "Hf": 0.05, "Tm": 0.0}, "lowest_empty_state_shares": {"O": 0.43, "Si": 0.0, "Hf": 0.56, "Tm": 0.01}, "threshold_shift_V": -0.75, "largest_force_left_eV_per_angstrom": 0.364, "dopants": {"Tm": {"effective_coordination_number": 5.63, "oxygen_bond_angstrom": 2.231, "share_of_its_oxygens_on_Si": 0.39, "share_of_its_oxygens_on_Hf": 0.7}}, "Si_O_Si_bridges": 44, "oxygens_on_one_Si": 8, "O_O_bonds": 0}, "structure_from_the_learned_potentials": {"cell_angstrom": [10.5, 10.5, 28.0], "elements": "O O O O Si O O Si O O O Si O O Si O O Si O O O O O O O O O O Si O Si O Si O O Si O Si O O O O Si O Si O O Si O O Si Si Si O O Si O O O O O Si Si O Si Si O Si Si Si O O O O O O O O O O Hf Hf Hf Hf Hf O Hf O O Hf Hf O O O O O O O O Hf O O O Hf Hf O Hf O O Hf Hf O Hf O O Hf O O O O O O Hf O O Hf Hf Hf O O Hf Hf Hf O Hf O O O O O O O O O O Tm O Tm Tm O Tm O O O", "tags": "0100001010110000100011001011011001110111011010101010100011111110001101102121212122212111221212222211221212211112222121111221121121112222111112211111111111", "positions_angstrom": [[1.927, 1.31, 7.873], [8.415, 9.006, 12.85], [3.949, 4.829, 6.102], [0.362, 1.265, 5.752], [1.901, 1.433, 6.24], [4.692, 8.739, 5.618], [6.344, 7.104, 11.803], [2.369, 4.428, 6.232], [0.923, 1.322, 12.393], [0.579, 6.617, 7.676], [0.732, 6.427, 11.988], [3.957, 5.494, 13.363], [9.398, 4.539, 7.453], [5.057, 4.369, 8.302], [8.849, 8.543, 6.298], [2.846, 0.21, 5.726], [0.517, 9.302, 12.557], [0.757, 1.27, 8.989], [10.086, 7.746, 5.576], [2.122, 8.178, 6.097], [9.315, 0.386, 11.289], [8.675, 5.795, 11.588], [7.41, 8.107, 5.665], [7.438, 3.297, 8.678], [5.528, 2.438, 10.156], [5.612, 6.641, 6.911], [4.76, 7.98, 9.87], [3.864, 6.331, 11.939], [5.364, 5.053, 6.872], [0.298, 3.852, 12.489], [3.684, 2.617, 12.778], [6.166, 9.104, 7.736], [8.04, 3.655, 7.201], [2.663, 3.05, 11.602], [0.033, 5.164, 9.769], [8.48, 7.983, 9.38], [9.86, 1.13, 8.185], [0.37, 0.032, 11.524], [4.552, 1.319, 12.185], [0.643, 2.528, 10.031], [2.357, 2.89, 5.678], [7.722, 9.174, 10.169], [7.214, 6.058, 10.927], [6.804, 4.389, 6.39], [1.064, 2.809, 11.589], [1.598, 4.3, 7.687], [4.471, 8.898, 12.39], [5.981, 8.136, 6.428], [6.8, 0.466, 11.747], [1.528, 5.65, 5.477], [5.532, 1.034, 10.904], [9.491, 1.085, 6.598], [6.075, 3.744, 9.423], [8.904, 10.156, 6.146], [3.611, 9.394, 7.924], [0.962, 7.053, 6.158], [4.51, 3.947, 13.127], [9.841, 7.7, 10.205], [7.521, 6.678, 9.447], [1.044, 0.016, 10.042], [6.356, 4.737, 10.659], [8.038, 9.95, 11.558], [4.783, 7.618, 11.489], [8.875, 8.168, 7.872], [4.966, 9.235, 8.815], [0.256, 5.11, 8.191], [5.057, 6.205, 14.284], [10.117, 6.252, 10.901], [3.306, 9.262, 6.324], [9.876, 8.81, 13.666], [5.095, 0.028, 9.753], [8.444, 2.309, 6.378], [2.603, 6.694, 22.461], [4.548, 8.289, 16.753], [2.599, 1.445, 22.464], [6.11, 5.652, 18.847], [6.101, 9.134, 22.52], [9.677, 0.346, 18.776], [4.348, 1.484, 20.509], [10.08, 7.332, 14.246], [9.602, 5.323, 20.989], [4.351, 2.737, 22.094], [0.852, 7.986, 22.091], [9.32, 4.475, 16.808], [7.85, 7.987, 22.091], [2.682, 0.304, 18.785], [0.829, 6.7, 18.413], [1.514, 2.549, 16.41], [7.85, 1.487, 20.509], [0.851, 2.736, 22.092], [0.924, 1.632, 18.293], [2.602, 9.135, 22.523], [0.903, 0.057, 16.891], [0.853, 4.208, 20.703], [0.847, 1.486, 20.508], [2.602, 3.886, 22.521], [9.6, 6.691, 22.461], [7.848, 6.736, 20.507], [9.449, 5.612, 18.749], [0.528, 5.495, 13.732], [6.099, 6.693, 22.461], [9.601, 3.882, 22.515], [2.394, 7.988, 18.109], [2.604, 0.073, 20.994], [9.436, 9.734, 16.948], [6.101, 1.444, 22.464], [6.101, 5.323, 20.99], [7.838, 0.417, 16.86], [9.882, 2.925, 18.052], [7.826, 7.051, 18.337], [2.865, 9.629, 17.009], [7.851, 9.46, 20.703], [6.101, 0.073, 20.994], [9.602, 9.131, 22.515], [6.102, 3.885, 22.518], [4.387, 1.761, 18.418], [4.349, 6.734, 20.504], [9.935, 9.921, 14.884], [6.135, 8.172, 18.629], [3.114, 1.815, 14.051], [6.013, 2.977, 18.75], [4.351, 4.208, 20.704], [4.351, 7.985, 22.091], [6.038, 0.396, 18.861], [4.436, 0.413, 16.852], [7.852, 2.737, 22.092], [6.145, 9.731, 17.163], [5.983, 4.308, 17.27], [4.351, 9.458, 20.705], [0.895, 5.377, 16.919], [2.641, 4.175, 17.15], [4.344, 6.974, 18.359], [9.603, 0.073, 20.992], [0.855, 9.459, 20.705], [2.602, 5.322, 20.991], [7.851, 4.209, 20.702], [4.301, 5.575, 16.948], [7.522, 5.862, 16.679], [4.381, 3.102, 16.796], [9.821, 8.061, 18.076], [7.657, 3.316, 16.736], [9.601, 1.441, 22.464], [0.85, 6.734, 20.507], [2.489, 5.343, 14.107], [9.807, 4.486, 14.955], [4.366, 10.273, 13.914], [2.588, 2.896, 18.699], [6.376, 7.46, 15.138], [7.926, 1.881, 18.391], [2.614, 5.558, 18.874], [1.273, 1.04, 14.844], [7.762, 8.406, 16.693], [2.59, 9.854, 15.03], [5.982, 9.51, 15.01]]}, "structure_after_r2SCAN": {"cell_angstrom": [10.5, 10.5, 28.0], "elements": "O O O O Si O O Si O O O Si O O Si O O Si O O O O O O O O O O Si O Si O Si O O Si O Si O O O O Si O Si O O Si O O Si Si Si O O Si O O O O O Si Si O Si Si O Si Si Si O O O O O O O O O O Hf Hf Hf Hf Hf O Hf O O Hf Hf O O O O O O O O Hf O O O Hf Hf O Hf O O Hf Hf O Hf O O Hf O O O O O O Hf O O Hf Hf Hf O O Hf Hf Hf O Hf O O O O O O O O O O Tm O Tm Tm O Tm O O O", "tags": "0100001010110000100011001011011001110111011010101010100011111110001101102121212122212111221212222211221212211112222121111221121121112222111112211111111111", "positions_angstrom": [[1.927, 1.31, 7.873], [8.363, 9.012, 12.761], [3.949, 4.829, 6.102], [0.362, 1.265, 5.752], [1.901, 1.433, 6.24], [4.692, 8.739, 5.618], [6.389, 7.19, 11.836], [2.369, 4.428, 6.232], [1.228, 1.185, 12.162], [0.579, 6.617, 7.676], [0.728, 6.234, 12.034], [4.2, 5.574, 13.451], [9.398, 4.539, 7.453], [5.057, 4.369, 8.302], [8.849, 8.543, 6.298], [2.846, 0.21, 5.726], [0.522, 9.164, 12.352], [0.757, 1.27, 8.989], [10.086, 7.746, 5.576], [2.122, 8.178, 6.097], [9.416, 0.447, 11.361], [8.644, 5.777, 11.59], [7.41, 8.107, 5.665], [7.438, 3.297, 8.678], [5.469, 2.469, 10.085], [5.612, 6.641, 6.911], [4.792, 7.962, 9.854], [3.941, 6.46, 12.076], [5.364, 5.053, 6.872], [0.655, 3.562, 12.783], [3.799, 2.781, 12.638], [6.166, 9.104, 7.736], [8.04, 3.655, 7.201], [2.832, 3.144, 11.385], [0.015, 5.131, 9.771], [8.525, 7.996, 9.39], [9.86, 1.13, 8.185], [0.461, -0.044, 11.408], [4.612, 1.408, 12.142], [0.69, 2.522, 10.03], [2.357, 2.89, 5.678], [7.833, 9.266, 10.106], [7.199, 6.09, 10.926], [6.804, 4.389, 6.39], [1.272, 2.762, 11.54], [1.598, 4.3, 7.687], [4.467, 9.053, 12.257], [5.981, 8.136, 6.428], [6.88, 0.589, 11.636], [1.528, 5.65, 5.477], [5.556, 1.078, 10.855], [9.491, 1.085, 6.598], [6.077, 3.767, 9.414], [8.904, 10.156, 6.146], [3.611, 9.394, 7.924], [0.962, 7.053, 6.158], [4.682, 4.068, 12.984], [9.861, 7.646, 10.231], [7.506, 6.742, 9.47], [1.015, -0.08, 9.893], [6.33, 4.784, 10.64], [8.088, 10.051, 11.494], [4.8, 7.719, 11.488], [8.875, 8.168, 7.872], [4.966, 9.235, 8.815], [0.256, 5.11, 8.191], [5.457, 6.151, 14.302], [10.104, 6.194, 10.931], [3.306, 9.262, 6.324], [9.902, 8.9, 13.524], [5.12, 0.03, 9.742], [8.444, 2.309, 6.378], [2.441, 7.2, 21.933], [4.234, 8.873, 16.399], [2.436, 1.951, 21.936], [6.008, 6.136, 18.288], [5.938, 9.64, 21.992], [9.482, 0.842, 18.31], [4.186, 1.99, 19.982], [9.99, 7.446, 14.152], [9.439, 5.829, 20.462], [4.189, 3.244, 21.566], [0.69, 8.492, 21.564], [9.121, 4.871, 16.362], [7.687, 8.493, 21.563], [2.537, 0.835, 18.296], [0.663, 7.155, 17.88], [1.228, 3.201, 15.897], [7.688, 1.993, 19.981], [0.689, 3.242, 21.564], [0.765, 2.22, 17.834], [2.439, 9.641, 21.995], [0.704, 0.687, 16.459], [0.69, 4.714, 20.176], [0.685, 1.992, 19.98], [2.439, 4.392, 21.993], [9.437, 7.197, 21.934], [7.686, 7.243, 19.979], [9.338, 6.068, 18.235], [0.634, 5.548, 13.874], [5.937, 7.199, 21.934], [9.439, 4.388, 21.987], [2.147, 8.489, 17.697], [2.441, 0.579, 20.467], [9.309, 10.214, 16.571], [5.938, 1.95, 21.936], [5.938, 5.829, 20.463], [7.677, 0.822, 16.325], [9.651, 3.41, 17.662], [7.704, 7.498, 17.843], [2.627, 10.127, 16.623], [7.688, 9.966, 20.176], [5.939, 0.579, 20.466], [9.439, 9.637, 21.987], [5.939, 4.391, 21.99], [4.256, 2.248, 17.834], [4.186, 7.24, 19.977], [9.904, 10.161, 14.54], [6.012, 8.625, 18.097], [3.089, 2.101, 13.887], [5.814, 3.501, 18.151], [4.188, 4.714, 20.176], [4.188, 8.491, 21.564], [5.862, 0.863, 18.303], [4.296, 0.862, 16.226], [7.689, 3.244, 21.564], [5.998, 10.072, 16.622], [5.822, 4.858, 16.642], [4.189, 9.964, 20.177], [0.735, 5.929, 16.186], [2.541, 4.707, 16.569], [4.164, 7.503, 17.877], [9.44, 0.579, 20.464], [0.692, 9.965, 20.177], [2.439, 5.829, 20.463], [7.688, 4.715, 20.175], [4.114, 6.106, 16.539], [7.539, 6.309, 16.165], [4.234, 3.614, 16.203], [9.682, 8.556, 17.693], [7.481, 3.768, 16.212], [9.439, 1.947, 21.936], [0.688, 7.24, 19.979], [2.736, 5.403, 14.233], [9.513, 4.691, 14.48], [4.181, 10.456, 13.816], [2.471, 3.38, 18.123], [6.978, 7.754, 14.337], [7.678, 2.318, 17.854], [2.371, 6.019, 18.333], [1.093, 1.588, 14.439], [7.722, 8.81, 16.21], [2.267, 10.192, 14.672], [5.944, 9.587, 14.583]]}, "notes_on_the_results": {"known_limit": "Where our DFT code holds a lanthanide's 4f shell in the core, it uses pslibrary's PAW files with an added f projector. That projector was set by agreement with VASP, so a repeat in VASP isn't wholly independent. "}, "run_times": ["melt and quench of 2 cells with the learned potential PET-MAD, 64 runs (154 atoms): 1,906 to 5,126 s each on 4 vCPUs (AMD EPYC, Intel Xeon).", "r²SCAN relaxation in our DFT code, 128 runs (154 atoms): 114 to 823 s each on 16 vCPUs (AMD EPYC, Intel Xeon).", "HSE06 single point in our DFT code, 4 runs (154 atoms): 477 to 564 s each on 16 vCPUs (AMD EPYC)."]}